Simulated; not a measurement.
{"formula": "Zr3Ag5", "space_group": "P4/mmm", "property": "plasma frequency and Fermi velocity", "method": {"name": "r²SCAN", "program": "The DFT code and BoltzTraP2 26.3.1", "known_error": "In our tests on 28 metals, its plasma frequencies missed the measured ones by 13% in the median and were mostly too high, most of all in the magnets Fe and FeSn, at 1.7 and 2.6 times the measured."}, "notes": ["BoltzTraP2 interpolated the bands from 330 irreducible k-points. The sums over the Fermi surface are at 300 K, without spin–orbit coupling. The plasma frequency is Drude's, unscreened. All electrons are taken to have one mean free path λ, which isn't calculated. Correlations that make electrons heavier are left out."], "structure": {"cell": {"a": 3.354, "c": 13.853}, "sites": [["Zr", "1a", 0, 0, 0], ["Zr", "2h", 0.5, 0.5, 0.1464], ["Ag", "1b", 0, 0, 0.5], ["Ag", "2g", 0, 0, 0.2755], ["Ag", "2h", 0.5, 0.5, 0.3882]], "relaxed_in": "r²SCAN", "starting_structure": "a calculated one from the Alexandria database"}, "values": {"plasma_frequency_eV": 3.55, "rms_fermi_velocity_1e5_m_per_s": 4.4, "resistivity_times_mean_free_path_1e-16_ohm_m2": 19.1, "lowest_plasma_frequency_eV": 3.34, "highest_plasma_frequency_eV": 3.65, "resistivity_times_mean_free_path_along_best_axis_1e-16_ohm_m2": 17.1, "resistivity_times_mean_free_path_along_worst_axis_1e-16_ohm_m2": 24.8}, "ground_state": {"method": "r²SCAN", "program": "dft", "energy_above_hull_meV_per_atom": 72, "magnetic_order": "none"}, "notes_on_the_results": {"notes": ["The plasma frequency is 3.65 eV in the ab plane and 3.34 along c, with a root mean square of 3.55. On their own k-mesh, these sums have 0.49 states per eV and atom at the Fermi level.", "The resistivity times λ is 17.1 × 10⁻¹⁶ Ω m² in the ab plane and 24.8 along c, with a harmonic mean of 19.1."]}, "run_times": {"this_property": ["r²SCAN single point with band energies, 2 runs (8 atoms, 288 k-points): 18 s (bands at 63 k-points) and 24 s (bands at 144 k-points) on 4 vCPUs (AMD EPYC).", "r²SCAN single point with band energies, 3 runs (8 atoms, 288 k-points): from 11 s (bands at 330 k-points) to 15 s (bands at 320 k-points) on 16 vCPUs, summing to 39 s.", "BoltzTraP2, band interpolation and Boltzmann transport, 3 runs (8 atoms, 7 bands): from 4 s (144 irreducible k-points) to 5 s (330 irreducible k-points) on 4 vCPUs (AMD EPYC), summing to 14 s.", "Together these used 14 vCPU-minutes."]}}